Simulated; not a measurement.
{"formula": "HfTiP2", "space_group": "P-3m1", "property": "orbital make-up of the electronic states", "method": {"name": "r²SCAN, with Löwdin's projections of the states", "program": "our DFT code", "known_error": "In our tests on 61 crystals, our DFT code and VASP agreed within 0.05 eV on a centre and 1 point on a share nine times in ten, but another choice of orbitals often changes a share by 10 to 60% of itself, and typically moves a centre by 0.1 eV, or by 0.3 for an early metal's d and 0.7 for a metal's p."}, "notes": ["Our DFT code projects the states on free atoms' orbitals, made orthogonal by Löwdin's method, and our own script averages over energy, so counts and shares are approximate.", "A shell's centre is the mean energy of the middle 80% of its filled states, over all its element's atoms, and its marks are the means around their 10% and 90% points. Its count includes its share of the bonds, so a formally empty shell has one too.", "Energies are from the Fermi level, and states are counted down to −17 eV. A shell may have gaps between its marks, so its centre is a mean and needn't be a level. Weight in a distant band can pull a mark far out, and the centre too.", "Densities of states are of both spins, and are converged to about 5%, except beside narrow peaks and in dips. Those at the Fermi level are averaged over about 0.1 eV, so beside a steep edge they take in its tail.", "The rest of the states lies in shells that aren't named, such as most elements' outer s, or in no orbital, as between the atoms. Most metals' empty p shells aren't projected on, so their neighbours' counts and shares take in part of that weight.", "These states are calculated without spin–orbit coupling, which would split Hf 5d."], "structure": {"cell": {"a": 3.589, "c": 12.018}, "sites": [["Hf", "2d", "1/3", "2/3", 0.1237], ["Ti", "2d", "1/3", "2/3", 0.3907], ["P", "1a", 0, 0, 0], ["P", "1b", 0, 0, 0.5], ["P", "2d", "1/3", "2/3", 0.7383]], "relaxed_in": "r²SCAN", "starting_structure": "a calculated one from the Open Quantum Materials Database"}, "values": {"filled_shells": {"Hf 5d": {"electrons_per_atom": 3.1, "centre_eV": null, "lower_mark_eV": null, "upper_mark_eV": -0.7}, "Ti 3d": {"electrons_per_atom": 3.0, "centre_eV": -2.7, "lower_mark_eV": -6.8, "upper_mark_eV": -0.4}, "P 3p": {"electrons_per_atom": 3.8, "centre_eV": -4.03, "lower_mark_eV": -5.9, "upper_mark_eV": -2.3}}, "states_at_the_fermi_level_per_eV_per_atom": 0.32, "mean_states_per_eV_per_atom_in_ranges_from_the_fermi_level": {"−1.5 to 0 eV": 0.33, "−0.3 to 0 eV": 0.28, "0 to 0.3 eV": 0.35, "0 to 1.5 eV": 0.72}, "shares_at_the_fermi_level_percent": {"Ti 3d": 54, "Hf 5d": 33, "P 3p": 7, "the rest": 6}, "states_at_the_fermi_level_per_eV_per_atom_of_its_element": {"Hf 5d": 0.42, "Ti 3d": 0.69, "P 3p": 0.048}}, "ground_state": {"method": "r²SCAN", "program": "our DFT code", "energy_above_hull_meV_per_atom": 9, "magnetic_order": "none"}, "notes_on_the_results": {"notes": ["Part of Hf 5d lies far down, among the s bands, which pull its lower mark down to −9.6 eV, and can pull its centre too, which comes out at −3.82 eV, so neither is given as a value.", "Within 1.5 eV of the Fermi level the density of states, per eV and atom and averaged over about 0.1 eV, is highest (1.09) at +1.05 eV. Within 1.5 eV of the Fermi level it is lowest (0.18) at the lower end of that range."]}, "run_times": {"this_property": ["Our DFT code, r²SCAN single point with density of states (8 atoms, 363 k-points, 2,646-point k-mesh for the density of states): 9 s on 16 vCPUs (AMD EPYC)."]}}